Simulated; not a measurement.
{"formula": "WO2Cl2", "space_group": "Pmc2_1", "property": "spin–orbit splittings at the band edges", "method": {"name": "r²SCAN with spin–orbit coupling", "program": "dft", "known_error": "In our tests on 11 semiconductors with no atom heavier than tellurium, r²SCAN's split-off energies were typically 5% under the measured ones (in Carrier and Wei, arXiv:cond-mat/0403409), while its gaps are usually too narrow, and its spin splittings have had only one test against measurement (Sakano et al., arXiv:1205.3005)."}, "notes": ["The bands, and so the gap, were made self-consistent with spin–orbit coupling, with no atom moved.", "Coordinates of k are in the reciprocal axes of the conventional cell.", "The remaining notes are on the crystal's structure and ground state.", "The gap in r²SCAN+rVV10 is typically 20 to 30% too narrow, by our tests."], "caution": "The crystal's structure or ground state is in some doubt; see the notes after the results.", "structure": {"cell": {"a": 7.978, "b": 3.865, "c": 7.623}, "sites": [["W", "2a", 0, 0.0554, 0], ["O", "2a", 0, 0.0071, 0.2308], ["O", "2a", 0, 0.4925, 0.483], ["Cl", "4c", 0.2838, 0.0165, 0.4664]], "relaxed_in": "r²SCAN+rVV10", "starting_structure": "a calculated one from the Materials Project"}, "values": {"r²SCAN_gap_without_the_coupling_eV": 2.48, "r²SCAN_gap_with_the_coupling_eV": 2.39, "valence_top_at": "zone-boundary point k = (0.5, 0.5, 0)", "conduction_bottom_at": "near k = (0.5, 0.04, 0)", "valence_spin_splitting_meV": 0, "valence_spin_splitting_coefficient_α_eV_Å": "under 0.05", "conduction_spin_splitting_meV": 84, "conduction_spin_splitting_coefficient_α_eV_Å": 0.66}, "measured": ["Measured on WO2Cl2 (Cc): band gap 2.8 eV (UV-vis diffuse reflectance)."], "ground_state": {"method": "r²SCAN+rVV10", "program": "dft", "energy_above_hull_meV_per_atom": 17, "magnetic_order": "none"}, "notes_on_the_results": {"notes": ["Without the coupling, neither edge is a threefold level that lies clear of the other bands, so no split-off energy is given.", "Spins at the valence edge: the band's two branches lie within 1 meV of each other. Near the zone-boundary point k = (0.5, 0.5, 0) they have no splitting that is linear in k, or one with a coefficient under 0.05 eV Å. The fit gives about 0.016, which is too small to be resolved here.", "Spins at the conduction edge: the band's two branches lie 84 meV apart. The edge lies 0.068 Å⁻¹ from the zone-boundary point k = (0.5, 0, 0), where time reversal makes them meet, and 25 meV lower than the band there. Near that point they part by 2αk, with a linear coefficient α of 0.66 eV Å along [0 1 0] and next to nothing across it. The spins keep mostly to one axis, along [1 0 0]. Their component along it makes up 100% of their squared length, with each direction of k weighted by its splitting squared. Rashba's pattern makes up 52% of the spins' squared length, with the same weights.", "The remaining notes are on the crystal's structure and ground state.", "The crystal lies 17 meV per atom above another structure of this formula, one from our own calculations in space group Cc."]}, "run_times": {"this_property": ["r²SCAN single point, 2 runs (10 atoms): 11 s (40 k-points) and 18 s (160 k-points) on 4 vCPUs (AMD EPYC).", "r²SCAN single point with band energies, 2 runs (10 atoms, 40 k-points): 12 s (bands at 20 k-points) and 24 s (bands at 69 k-points) on 4 vCPUs (AMD EPYC).", "r²SCAN+SOC single point with band energies (10 atoms, 40 k-points, with a search for the band edges over many further k-points): 31 s on 16 vCPUs (AMD EPYC).", "Together these used 13 vCPU-minutes."]}}